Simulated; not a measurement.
{"formula": "Y2PdSn", "space_group": "P2_1/m", "property": "relaxed structure and formation energy", "method": {"name": "r²SCAN", "program": "dft", "known_error": "On alloys and other crystals with few anions or none in our tests, it missed measured formation enthalpies by 0.05 eV per atom and volumes by 1.5% on average. Its competing phases and elements may have used any of our builds. Put on one zero, their energies agreed within 0.13 meV per atom in nine of ten, but about one magnetic run in fifty ended in another state."}, "notes": ["A learned potential took the relaxation's first steps, and DFT finished it. No distortion of lower symmetry was looked for, except any that an order of spins or orbitals brings, so the crystal may be unstable against one.", "The values with spin–orbit coupling rest on a further run, with no atom moved. All the others leave it out.", "The hull is built from a list of measured and predicted phases of these elements, in the same method. Most of those were relaxed by a learned potential and then loosely by DFT, which in a few left the potential's cell as it was.", "In our tests the cohesive energies of 22 transition metals missed by 0.4 eV per atom on average, and a compound carries its elements' errors in proportion.", "The states at the Fermi level are averaged over about 0.1 eV.", "A label such as Y1 counts that element's sites, in the structure's order.", "The formation energy is relative to hcp Y (ferromagnetic in r²SCAN, unlike the real metal; the moments lower that metal by about 40 meV per Y atom), fcc Pd (ferromagnetic in r²SCAN, unlike the real metal; the moments lower that metal by about 10 meV per Pd atom) and grey Sn.", "r²SCAN puts grey tin, the reference for Sn, about 0.1 eV per atom too far below white tin, the metal (against the real difference in Mehl et al., arXiv:2010.07168). So a metal's formation energy can be about 0.1 eV too high for each Sn atom, as our fit to measured intermetallics also finds, with a wide scatter. That changes its energy above the hull only where elemental Sn is a competing phase."], "structure": {"cell": {"a": 6.085, "b": 4.408, "c": 8.06, "beta": 110.65}, "sites": [["Y", "2e", 0.2101, 0.25, 0.4455], ["Y", "2e", 0.2268, 0.25, 0.9084], ["Pd", "2e", 0.6565, 0.25, 0.2931], ["Sn", "2e", 0.6749, 0.25, 0.7926]], "relaxed_in": "r²SCAN", "before_relaxation": {"source": "a calculated one from the Alexandria database", "space_group": "P2_1/m", "cell": {"a": 6.103, "b": 4.427, "c": 8.061, "beta": 110.84}, "sites": [["Y", "2e", 0.2072, 0.25, 0.4437], ["Y", "2e", 0.2274, 0.25, 0.9085], ["Pd", "2e", 0.6555, 0.25, 0.2937], ["Sn", "2e", 0.6765, 0.25, 0.7924]]}}, "values": {"formation_energy_eV_per_atom": -0.904, "energy_above_hull_meV_per_atom": 17, "cohesive_energy_eV_per_atom": 4.8, "band_gap_eV": 0.0, "states_at_fermi_level_per_eV_per_atom": 0.24, "unenhanced_sommerfeld_coefficient_mJ_per_K2_per_mol_of_atoms": 0.57, "density_g_per_cm3": 6.61, "volume_Å3_per_atom": 25.29, "magnetic_order": "none", "formation_energy_with_spin_orbit_eV_per_atom": -0.904, "band_gap_with_spin_orbit_eV": 0.0, "states_at_fermi_level_with_spin_orbit_per_eV_per_atom": 0.24, "dimensions_of_bonding": 3, "is_polar": false, "nearest_neighbours_Å": {"Pd–Sn": 2.9, "Y–Pd": 2.96}, "neighbours": {"Y1": "4 Pd (2 at 2.96, 1 at 3.15 and 1 at 3.35 Å), 3 Sn (2 at 3.16 and 1 at 3.20 Å) and 5 Y (1 at 3.70, 2 at 3.71 and 2 at 3.84 Å)", "Y2": "3 Pd (2 at 2.97 and 1 at 3.28 Å), 4 Sn (1 at 3.15, 2 at 3.16 and 1 at 3.18 Å) and 5 Y (1 at 3.70, 2 at 3.82 and 2 at 3.84 Å)", "Pd": "2 Sn at 2.90 Å and 7 Y at 2.96 to 3.35 Å", "Sn": "2 Pd at 2.90 Å and 7 Y at 3.15 to 3.20 Å"}, "lowest_mixture_of_other_formulas": [{"formula": "Y2Pd2Sn", "space_group": "P4/mbm", "share_of_atoms": 0.5, "formation_energy_eV_per_atom": -0.963, "structure_is_by_analogy": true}, {"formula": "Y5Sn3", "space_group": "P6_3/mcm", "share_of_atoms": 0.4, "formation_energy_eV_per_atom": -0.866, "structure_is_from": "the Materials Project"}, {"formula": "YPd", "space_group": "Cmcm", "share_of_atoms": 0.1, "formation_energy_eV_per_atom": -0.921, "structure_is_from": "the Materials Project"}], "energy_above_that_mixture_meV_per_atom": 17}, "notes_on_the_results": {"notes": ["Learned potentials relaxed some other structures of this formula and put them higher, and DFT didn't calculate them. The nearest is in space group Fm-3m, and is estimated to lie about 100 meV per atom higher.", "The relaxed crystal is itself among the listed phases, one from Alexandria.", "No lower state came from starting with parallel spins.", "It has no gap, as the valence and conduction bands overlap, by at least 0.53 eV.", "With spin–orbit coupling it has no gap, as the valence and conduction bands overlap by at least 0.51 eV. Without it there is none, as they overlap by at least 0.53 eV. The two overlaps come from different k-points, so a change in them needn't all be the coupling's."]}, "run_times": {"relaxation_and_ground_state": ["The learned potential PET-MAD, first guess at the structure, which DFT may not use (8 atoms): 16 s on 4 vCPUs (AMD EPYC).", "r²SCAN single point, 4 runs (8 atoms): from 11 s (168 k-points, light settings) to 22 s (168 k-points, spin-polarised, light settings) on 4 vCPUs (AMD EPYC), summing to 65 s.", "r²SCAN single point (8 atoms, 432 k-points): 17 s on 16 vCPUs (AMD EPYC).", "r²SCAN relaxation (8 atoms, 200 k-points, 6 steps): 13 s on 16 vCPUs (AMD EPYC).", "r²SCAN single point with band energies, 2 runs (8 atoms, 240 k-points): 12 s (bands at 324 k-points) and 26 s (bands at 1,041 k-points) on 16 vCPUs (AMD EPYC).", "r²SCAN single point with band energies, 2 runs (8 atoms, 240 k-points): 17 s (bands at 15 k-points) and 19 s (bands at 30 k-points) on 4 vCPUs (AMD EPYC).", "r²SCAN single point with density of states (8 atoms, 96 k-points, 768-point k-mesh for the density of states): 9 s on 16 vCPUs (AMD EPYC).", "r²SCAN+SOC single point with density of states (8 atoms, 96 k-points, 768-point k-mesh for the density of states): 32 s on 16 vCPUs (AMD EPYC).", "r²SCAN+SOC single point with band energies (8 atoms, 96 k-points, bands at 15 k-points): 14 s on 16 vCPUs (AMD EPYC).", "Together these used 41 vCPU-minutes."]}}